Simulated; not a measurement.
{"formula": "Pb4MnSb3O13", "space_group": "Cm", "property": "orbital make-up of the electronic states", "method": {"name": "r²SCAN+U (U = 1.7 eV on Mn), with Löwdin's projections of the states", "program": "our DFT code", "known_error": "In our tests on eleven compounds of Cr to Ni, VASP's U, which acts on other orbitals than our DFT code's, gave the d states 1 to 9 points more of the valence edge, in one made the lowest empty state another band's, and moved the d states' centre up by up to 0.4 eV and the anion's p down by up to 0.6 in the five where those were compared, while another choice of orbitals often changes a share by 10 to 60% of itself."}, "notes": ["Our DFT code projects the states on free atoms' orbitals, made orthogonal by Löwdin's method, and our own script averages over energy, so counts and shares are approximate.", "A shell's centre is the mean energy of the middle 80% of its filled states, over all its element's atoms, and its marks are the means around their 10% and 90% points. Its count includes its share of the bonds, so a formally empty shell has one too.", "What a shell has below the lowest energy that is counted, as in the 2s bands of N, O and F, is left out, so its count can be short.", "Energies are from the valence-band top, and states are counted down to −12 eV, or −17 for Pb 6s and Sb 5s. A shell may have gaps between its marks, so its centre is a mean and needn't be a level. Weight in a distant band can pull a mark far out, and the centre too.", "The U lowers the filled states of the shell that it acts on and raises the empty ones, so these figures depend on its size.", "The shares of the highest filled and the lowest empty state are means over any states that are degenerate with them. Those within 0.3 eV can differ, since a flatter band nearby can outweigh that state.", "The rest of the states lies in shells that aren't named, such as most elements' outer s, or in no orbital, as between the atoms. Most metals' empty p shells aren't projected on, so their neighbours' counts and shares take in part of that weight.", "These states are calculated without spin–orbit coupling, which would split Pb 6p and Sb 5p.", "The remaining notes are on the crystal's structure and ground state.", "In our tests on oxides, the gap in r²SCAN with a U missed measured ones by 0.5 eV on average, and was about as often too wide as too narrow.", "r²SCAN+U can choose the wrong magnetic order, or give one to a crystal that really has none."], "caution": "The crystal's structure or ground state is in some doubt; see the notes after the results.", "structure": {"cell": {"a": 12.683, "b": 7.422, "c": 7.551, "beta": 125.09}, "sites": [["Pb", "2a", 0, 0, 0], ["Pb", "2a", 0.0033, 0, 0.5004], ["Pb", "4b", 0.2442, 0.2488, 0.4922], ["Mn", "2a", 0.4983, 0, 0.9944], ["Sb", "2a", 0.4986, 0, 0.4999], ["Sb", "4b", 0.2489, 0.2509, 0.9982], ["O", "2a", 0.1764, 0, 0.9286], ["O", "2a", 0.4206, 0, 0.6549], ["O", "2a", 0.5795, 0, 0.3468], ["O", "2a", 0.8197, 0, 0.0647], ["O", "2a", 0.8767, 0, 0.6238], ["O", "4b", 0.1217, 0.3011, 0.6848], ["O", "4b", 0.1243, 0.3086, 0.0662], ["O", "4b", 0.3728, 0.1956, 0.9267], ["O", "4b", 0.3746, 0.2009, 0.3145]], "relaxed_in": "r²SCAN+U (U = 1.7 eV on Mn)", "starting_structure": "a guess, made by putting other elements into another crystal's structure, and relaxing or resizing it with learned potentials"}, "values": {"filled_shells": {"Pb 6s": {"electrons_per_atom": 1.8, "centre_eV": -6.24, "lower_mark_eV": -8.5, "upper_mark_eV": -1.1}, "Pb 6p": {"electrons_per_atom": 1.0, "centre_eV": -3.86, "lower_mark_eV": -6.4, "upper_mark_eV": -1.9}, "Mn 3d": {"electrons_per_atom": 4.9, "centre_eV": -3.64, "lower_mark_eV": -5.7, "upper_mark_eV": -0.9}, "Sb 5s": {"electrons_per_atom": 0.7, "centre_eV": -9.21, "lower_mark_eV": -10.3, "upper_mark_eV": -5.8}, "Sb 5p": {"electrons_per_atom": 1.1, "centre_eV": -5.84, "lower_mark_eV": -7.8, "upper_mark_eV": -3.6}, "O 2p": {"electrons_per_atom": 5.0, "centre_eV": -3.48, "lower_mark_eV": -7.0, "upper_mark_eV": -1.5}}, "shares_within_0.3_eV_of_the_valence_band_top_percent": {"O 2p": 54, "Mn 3d": 36, "Pb 6s": 2, "Sb 5p": 1, "Pb 6p": 1, "Sb 5s": 1, "the rest": 5}, "shares_within_0.3_eV_of_the_conduction_band_bottom_percent": {"Pb 6p": 42, "Mn 3d": 19, "O 2p": 17, "Sb 5s": 4, "Pb 6s": 3, "Sb 5p": 2, "the rest": 13}, "shares_of_the_highest_filled_state_percent": {"O 2p": 56, "Mn 3d": 37, "Pb 6s": 1, "Sb 5p": 1, "Pb 6p": 1, "the rest": 4}, "shares_of_the_lowest_empty_state_percent": {"Pb 6p": 68, "O 2p": 5, "Sb 5s": 4, "Pb 6s": 3, "Sb 5p": 2, "the rest": 18}}, "ground_state": {"method": "r²SCAN+U", "program": "our DFT code", "energy_above_hull_meV_per_atom": 0, "magnetic_order": "antiferromagnetic"}, "notes_on_the_results": {"notes": ["The remaining notes are on the crystal's structure and ground state.", "The spins lie 7.3 Å or more apart and hardly couple, so they would be paramagnetic at all but the lowest temperatures.", "The electrons with a U may settle in several states, and this is the lowest that a search found in this cell."]}, "run_times": {"this_property": ["Our DFT code, r²SCAN+U single point with density of states (42 atoms, 48 k-points, 384-point k-mesh for the density of states, spin-polarised): 15 min on 16 vCPUs (Intel Xeon)."]}}